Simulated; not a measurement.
{"material": "NbB2", "structure_type": "space group P6/mmm", "space_group": "P6/mmm (191)", "method": "Plane-wave PAW DFT, on a perfect, fully ordered crystal. r²SCAN, PBEsol and RPBE each relaxed it at 0 K within its space group, and searched its primitive cell for a lower electronic or magnetic state. Each keeps its own lattice. The main method is r²SCAN, whose lattice and moments any further method takes, with no such search. Spin–orbit coupling is left out unless it's named. Each film or square line is a flawless single crystal at 295 K, with the bulk's bands, and with walls that are assumed to scatter every electron diffusely. Grain boundaries, liners, surface states and confinement are left out, so the narrowest widths only show that model's limit. It's solved in the relaxation-time approximation, in which each state takes the transport time of the nearest patch of the Fermi surface in the bulk's full Boltzmann solution for scattering by phonons. A mean is over 192 evenly spread orientations, as for long grains in series.", "lab_check": "This model passed its lab check on elemental metals' films. With diffuse faces the main method differed from 16 measured rises in resistivity of thin single-crystal films, of 6 elemental metals and nearly all from one laboratory, by 39% on average (12 too low), where our limit for passing is 50%, and gave about half of the one magnet's. It differed from 12 less certain values by a factor of 1.5 on average. An earlier study of this model missed a stricter limit on more films. Lines are unchecked. No compound has a firm check.", "conventional_cell_by_method": {"r²SCAN": {"a_A": 3.1021, "c_A": 3.3231}, "PBEsol": {"a_A": 3.0958, "c_A": 3.2882}, "RPBE": {"a_A": 3.1237, "c_A": 3.342}}, "primitive_cell_in_r²SCAN": {"vectors_A": [[3.1021, 0.0, 0.0], [-1.5511, 2.6865, 0.0], [0.0, 0.0, 3.3231]], "fractional_sites": [["Nb", 0.0, 0.0, 0.0], ["B", 0.3333, 0.6667, 0.5], ["B", 0.6667, 0.3333, 0.5]]}, "largest_difference_from_a_fuller_solution_on_the_Cartesian_axes_at_5_to_20_nm_percent": {"r²SCAN": 1.9, "PBEsol": 1.5, "RPBE": 1.6, "r²SCAN with spin–orbit coupling": 2.1}, "widths_nm": [2, 3, 4, 5, 7, 10, 15, 20, 30, 50], "mean_resistivity_uohm_cm": {"r²SCAN": {"bulk": 9.77, "film": [23.6, 19.4, 17.1, 15.7, 14.0, 12.7, 11.7, 11.2, 10.7, 10.3], "line": [39.4, 29.6, 24.6, 21.6, 18.2, 15.5, 13.5, 12.5, 11.5, 10.8]}, "PBEsol": {"bulk": 8.37, "film": [21.9, 17.8, 15.6, 14.2, 12.6, 11.3, 10.3, 9.76, 9.26, 8.89], "line": [37.9, 28.2, 23.2, 20.2, 16.8, 14.2, 12.1, 11.1, 10.2, 9.4]}, "RPBE": {"bulk": 9.88, "film": [23.9, 19.6, 17.3, 15.8, 14.1, 12.8, 11.8, 11.3, 10.8, 10.4], "line": [39.9, 30.0, 24.9, 21.9, 18.4, 15.7, 13.7, 12.6, 11.7, 10.9]}, "r²SCAN with spin–orbit coupling": {"bulk": 9.86, "film": [23.8, 19.5, 17.2, 15.8, 14.1, 12.8, 11.8, 11.3, 10.8, 10.4], "line": [39.6, 29.8, 24.8, 21.8, 18.3, 15.7, 13.6, 12.6, 11.6, 10.9]}}, "least_and_most_of_the_orientations_tried_in_r²SCAN_uohm_cm": {"film": {"5 nm": [14.8, 16.2], "10 nm": [12.2, 13.0], "20 nm": [10.9, 11.3]}, "line": {"5 nm": [20.8, 22.4], "10 nm": [15.1, 15.9], "20 nm": [12.2, 12.8]}}, "by_top_face_in_r²SCAN_uohm_cm": {"(0001), with the current along [11-20]": {"film": {"5 nm": 15.8, "10 nm": 12.9, "20 nm": 11.3}, "line": {"5 nm": 21.8, "10 nm": 15.7, "20 nm": 12.6}}, "(0001), with the current at right angles to [11-20]": {"film": {"5 nm": 15.8, "10 nm": 12.9, "20 nm": 11.3}, "line": {"5 nm": 22.2, "10 nm": 15.9, "20 nm": 12.7}}, "(10-10), with the current along [-12-10]": {"film": {"5 nm": 15.4, "10 nm": 12.7, "20 nm": 11.2}, "line": {"5 nm": 21.8, "10 nm": 15.7, "20 nm": 12.6}}, "(10-10), with the current at right angles to [-12-10]": {"film": {"5 nm": 15.5, "10 nm": 12.5, "20 nm": 10.9}, "line": {"5 nm": 21.9, "10 nm": 15.5, "20 nm": 12.3}}, "(11-20), with the current along [0001]": {"film": {"5 nm": 15.6, "10 nm": 12.5, "20 nm": 10.9}, "line": {"5 nm": 21.9, "10 nm": 15.5, "20 nm": 12.3}}, "(11-20), with the current at right angles to [0001]": {"film": {"5 nm": 16.2, "10 nm": 13.0, "20 nm": 11.3}, "line": {"5 nm": 22.2, "10 nm": 15.9, "20 nm": 12.7}}, "(10-11), with the current along [-12-10]": {"film": {"5 nm": 16.1, "10 nm": 12.9, "20 nm": 11.3}, "line": {"5 nm": 22.0, "10 nm": 15.8, "20 nm": 12.7}}, "(10-11), with the current at right angles to [-12-10]": {"film": {"5 nm": 15.1, "10 nm": 12.4, "20 nm": 11.0}, "line": {"5 nm": 20.8, "10 nm": 15.2, "20 nm": 12.3}}}, "mean_resistivity_of_a_10_nm_line": {"range_across_methods_as_percent_of_their_mean": 10.0, "over_copper's_in_the_same_functional": {"r²SCAN": 1.91, "PBEsol": 1.77, "RPBE": 1.81, "r²SCAN with spin–orbit coupling": 1.93}}, "mean_resistivity_of_a_5_nm_line": {"range_across_methods_as_percent_of_their_mean": 7.7, "over_copper's_in_the_same_functional": {"r²SCAN": 1.49, "PBEsol": 1.41, "RPBE": 1.42, "r²SCAN with spin–orbit coupling": 1.5}}, "run_times": ["r²SCAN relaxation of the crystal, with a search for lower electronic states, in the DFT code (3 atoms): 16 s on 32 vCPUs (AMD EPYC).", "PBEsol relaxation of the crystal, with a search for lower electronic states, in the DFT code (3 atoms): 13 s on 32 vCPUs (AMD EPYC).", "RPBE relaxation of the crystal, with a search for lower electronic states, in the DFT code (3 atoms): 36 s on 32 vCPUs (Intel Xeon).", "r²SCAN phonons and phonon-limited resistivity, in the DFT code (3 atoms): 142 s on 32 vCPUs (AMD EPYC).", "PBEsol phonons and phonon-limited resistivity, in the DFT code (3 atoms): 158 s on 32 vCPUs (AMD EPYC).", "RPBE phonons and phonon-limited resistivity, in the DFT code (3 atoms): 277 s on 32 vCPUs (Intel Xeon).", "r²SCAN with spin–orbit coupling phonons and phonon-limited resistivity, in the DFT code (3 atoms): 450 s on 32 vCPUs (AMD EPYC)."]}